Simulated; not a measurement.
{"step": "(Cp)* → cyclo[CCHCHCHCH]* + H*", "abbreviations": {"Cp": "cyclopentadienyl, C5H5"}, "face": "NiAl(110)", "about": "Part of a network of reactions for the thermal atomic layer deposition of NiAl on itself. The slab was cut from the crystal at rev-vdW-DF2's lattice (a = 2.881 Å), and is 6.2 Å thick, with its lowest 50% of atoms held and Al and Ni outermost. In rev-vdW-DF2 it had the lowest surface energy of 8 endings of 5 low-index faces that aren't polar, each in its smallest cell, at chemical potentials midway between those of the film's equilibria with its two neighbouring solids. In rev-vdW-DF2's tests of this slab with Cl, CO and an adatom, a finer k-mesh than the energies' moved an energy of adsorption by up to 0.02 eV (1.2%), a wider cell (where the site was the same) by 0.01 eV (1.1%), and more held layers by 0.04 eV (2.9%), where the percentages are of those energies' mean size.", "method": "Plane-wave PAW DFT in our DFT code. rev-vdW-DF2 made the structures and vibrations, from starts that learned potentials proposed, and r²SCAN+rVV10, optB88-vdW and RPBE are single points on those structures. optB88-vdW is close kin to rev-vdW-DF2, so their agreement shows little, and RPBE has no dispersion, so it binds large fragments too weakly. A star marks what is adsorbed. Each fragment is alone in its cell on a clean face, where a film that grows is crowded and rough. Energies are electronic, with no zero-point energy unless they say so. The slab is Al32Ni32, with its lowest 32 atoms held, in a cell of 0.94 nm² by 25 Å, with a dipole correction. Its k-mesh is 2×2 shifted for structures and 3×3 for energies, which are extrapolated from a Gaussian smearing of 0.2 eV. Each energy had a search for lower electronic states. rev-vdW-DF2's also tested for a magnet, and the other methods have spin only where it found one. Wavenumbers are with the slab held still, so by the reduced mass the stretch of a bond to one of its atoms is too low, by up to about half where that atom is much the lighter. Reactants and products are each at their lowest found, and apart, from runs that aren't among those timed here. Atoms count as bonded within 1.22 times the sum of their covalent radii plus 0.1 Å, and hollows of different stacking aren't told apart.", "search": "The learned potential PET-MAD began 18 scans and 40 guesses with the bonds half made, and refined the lowest, which it also tried at 24 other places. Another learned potential climbed from 32 copies of the lowest tops. DFT tried 3 of the lowest paths, and a lower one may exist. Moves between sites and conformers are taken to be faster than the step. One calculator jumped between all these structures, which is the likely cause of any warning on its trajectory's energy.", "known_errors": ["Against 15 barriers of small molecules on Ru, Rh, Ir and NiAl, derived from measurements (three are those of functionals that match molecular beams, one of them RPBE), the mean absolute error was 0.41 eV (46% of the mean size) in rev-vdW-DF2, 0.50 (55%) in r²SCAN+rVV10, 0.35 (39%) in optB88-vdW and 0.16 (18%) in RPBE. On average rev-vdW-DF2 put the 7 from the gas 0.56 eV (77%) too low, the 5 splittings on the surface 0.29 eV (31%) too low and the 3 recombinations 0.28 eV (22%) too high. In rev-vdW-DF2, 29 differences between them of over 0.2 eV (0.87 on average) were 58% off, and 86% had the right sign. So rev-vdW-DF2 missed our pass mark (0.2 eV and 25%, with differences under 50% off and 85% right in sign). RPBE met it. Trends between faces are barely tested. No measured case had a halogen, a precursor or a large ligand, or was on Mo or a silicide.", "A random 162 steps were searched again on PET-MAD alone, about three times as hard and from another seed. In rev-vdW-DF2 its top was over 0.1 eV lower (about 14% of a typical barrier) in 24, and that much higher in 11. Only 10 of the lower ones were converged saddles that lead to the products, and those were at most 0.5 eV lower.", "As a test of the program alone, VASP made r²SCAN+rVV10 single points on the same structures for 1099 steps of smaller fragments without spin. Its barriers differed from our DFT code's by a mean 0.004 eV (0.6% of their mean size), and by at most 0.03."], "outcome": "The top is a saddle that was converged on DFT's forces, with a negative curvature along its mode. DFT relaxations from its two sides gave the structures before and after it. Those could stop at 0.05 eV/Å, so either may be a shelf and no true minimum.", "top_above_the_reactants_eV": {"rev-vdW-DF2": 1.06, "r²SCAN+rVV10": 1.13, "optB88-vdW": 1.0, "RPBE": 0.89, "range": "0.24 eV, 24% of their mean size (0.13 eV without RPBE)"}, "reaction_energy_eV": {"rev-vdW-DF2": 0.32, "r²SCAN+rVV10": 0.31, "optB88-vdW": 0.28, "RPBE": 0.35, "range": "0.07 eV, 22% of their mean size (0.04 eV without RPBE)", "signs": "agree"}, "rates": {"about": "By transition-state theory, at kT/h over the highest in free energy of the top and the two sides, with no tunnelling, diffusion or count of equivalent paths. Where two fragments meet, a constant is per site, and is to be multiplied by both coverages. The adsorbate's atoms vibrate harmonically on a rigid slab, with imaginary modes and those under 50 cm⁻¹ raised to that, which understates the entropy of what is loosely bound.", "°C": [200, 300, 400], "forward": {"rev-vdW-DF2_zero_point_change_to_the_top_eV": -0.17, "rev-vdW-DF2_prefactor_over_the_top_at_300_°C_per_s": "9.9e+13", "log10_rate_constant_per_s": {"rev-vdW-DF2": [4.3, 6.1, 7.4], "r²SCAN+rVV10": [3.6, 5.5, 6.9], "optB88-vdW": [5.0, 6.7, 7.9], "RPBE": [6.2, 7.7, 8.7], "range": [2.6, 2.2, 1.8], "range_without_RPBE": [1.4, 1.2, 1.0]}}, "backward": {"rev-vdW-DF2_zero_point_change_to_the_top_eV": -0.04, "rev-vdW-DF2_prefactor_over_the_top_at_300_°C_per_s": "7.4e+13", "log10_rate_constant_per_s": {"rev-vdW-DF2": [6.2, 7.6, 8.6], "r²SCAN+rVV10": [5.4, 7.0, 8.1], "optB88-vdW": [6.5, 7.9, 8.8], "RPBE": [8.4, 9.4, 10.1], "range": [3.0, 2.4, 2.0], "range_without_RPBE": [1.1, 0.9, 0.7]}}}, "in_rev-vdW-DF2": {"apart": {"(Cp)*": "C to 1 Ni (×2); C to 1 Al; C to 1 Al and 1 Ni (×2)", "cyclo[CCHCHCHCH]*": "C to 1 Al; C to 1 Ni (×2)", "H*": "H to 1 Al and 2 Ni"}, "along_the_path": {"before": {"eV_against_the_top_on_the_structures_mesh": -1.02, "parting_C3–H4_Å": 1.09, "bonded": "C to 1 Al (×2); C to 1 Ni"}, "top": {"eV_against_the_top_on_the_structures_mesh": 0.0, "parting_C3–H4_Å": 1.81, "bonded": "C to 1 Al (×2); C to 2 Al and 1 Ni; H to 1 Ni"}, "after": {"eV_against_the_top_on_the_structures_mesh": -0.09, "parting_C3–H4_Å": 2.39, "bonded": "C to 1 Al (×2); C to 2 Al and 1 Ni; H to 1 Al and 1 Ni"}}, "at_the_top": {"bonds_to_the_slab_Å": {"C1–Al(s)": [2.23], "C3–Ni(s)": [1.94], "C3–Al(s)": [2.42, 2.43], "H4–Ni(s)": [1.5], "C5–Al(s)": [2.24]}, "own_bonds_Å": {"C1–C3": 1.44, "C3–C5": 1.44, "C5–C7": 1.44, "C1–C9": 1.44, "C7–C9": 1.38}, "bader_charge_e": -1.17, "bader_charges_e": {"C1": -0.36, "C3": -0.42, "C5": -0.35, "C7": -0.03, "C9": -0.03}, "work_function_eV": {"clean": 4.89, "with_it": 4.54}, "d_band_centre_of_the_bonded_atoms_when_clean_eV": -1.53, "largest_move_of_a_slab_atom_Å": 0.21, "wavenumbers_cm-1": "694i 52 80 98 185 188 205 309 577 584 650 719 751 814 829 880 994 1003 1047 1101 1140 1274 1286 1361 1452 1804 3049 3050 3117 3135", "structure_Å": "C1 0.00 0.00 2.21; H2 0.20 1.08 2.21; C3 -1.18 -0.58 1.61; H4 -2.58 0.50 1.27; C5 -1.33 -1.88 2.22; H6 -2.27 -2.44 2.21; C7 -0.28 -2.05 3.19; H8 -0.15 -2.93 3.82; C9 0.52 -0.92 3.18; H10 1.39 -0.75 3.81; Al(s) 0.64 -0.09 0.08; Al(s) -1.03 -2.45 0.08; Ni(s) -2.01 0.01 -0.03"}}, "run_times": ["a search for a fragment's poses with the learned potential PET-MAD (74 atoms): 403 s on 16 vCPUs (AMD EPYC).", "a search for a step's saddles with the learned potential PET-MAD (74 atoms): 822 s on 16 vCPUs (AMD EPYC).", "rev-vdW-DF2 search for a saddle and its ends in our DFT code, with the learned potential PET-MAD choosing the steps, 2 runs (74 atoms): 303 to 308 s each on 16 vCPUs (AMD EPYC).", "rev-vdW-DF2 relaxation of a slab in our DFT code (64 atoms): 23 s on 16 vCPUs (AMD EPYC).", "rev-vdW-DF2 single point on a slab in our DFT code, with a search for lower electronic states, 3 runs (64 to 74 atoms): 12 to 200 s each on 16 vCPUs (AMD EPYC).", "r²SCAN+rVV10 single point on a slab in our DFT code, with a search for lower electronic states, 2 runs (64 to 74 atoms): 68 to 98 s each on 16 vCPUs (AMD EPYC).", "optB88-vdW single point on a slab in our DFT code, with a search for lower electronic states, 2 runs (64 to 74 atoms): 25 to 43 s each on 16 vCPUs (AMD EPYC).", "RPBE single point on a slab in our DFT code, with a search for lower electronic states, 2 runs (64 to 74 atoms): 17 to 29 s each on 16 vCPUs (AMD EPYC).", "searches for saddles and their ends with a learned potential, and not DFT (74 atoms): 16 s on one shared H100.", "rev-vdW-DF2 force constants of an adsorbate by finite differences in our DFT code, 2 runs (74 atoms): 306 to 397 s each on 16 vCPUs (AMD EPYC)."]}